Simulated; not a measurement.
{"step": "SiHCl3* → SiHCl2* + Cl*", "covered_by": "Mo*, 24 in the cell, or 19.4 a nm²", "face": "tetragonal MoSi₂(112)", "about": "Part of a network of reactions for the thermal atomic layer deposition of MoSi2 on itself. The slab was cut from the crystal at rev-vdW-DF2's lattice (a = 3.215, c = 7.867 Å), and is 8.3 Å thick, with its lowest 57% of atoms held and Si outermost. In rev-vdW-DF2 it had the lowest surface energy of 19 endings of 9 low-index faces that aren't polar, each in its smallest cell, at chemical potentials midway between those of the film's equilibria with its two neighbouring solids. In rev-vdW-DF2's tests of this slab with Cl, CO and an adatom, a finer k-mesh than the energies' moved an energy of adsorption by up to 0.02 eV (1.8%), a wider cell (where the site was the same) by 0.03 eV (2.3%), and more held layers by 0.09 eV (7.4%), where the percentages are of those energies' mean size. Its outer atoms shift off their symmetric places, in patterns that lie within 0.02 eV a cell of one another. The film is taken to be this form of the crystal, though it may grow in another, or be amorphous.", "method": "Plane-wave PAW DFT in our DFT code. rev-vdW-DF2 made the structures and vibrations, from starts that learned potentials proposed, and r²SCAN+rVV10, optB88-vdW and RPBE are single points on those structures. optB88-vdW is close kin to rev-vdW-DF2, so their agreement shows little. RPBE has no dispersion, so it binds large fragments too weakly, to the slab and to each other. A star marks what is adsorbed. Energies are electronic, with no zero-point energy unless they say so. PET-MAD ran with D3 dispersion. The slab is Mo24Si60, with its lowest 48 atoms held, in a cell of 1.24 nm² by 30 Å, with a dipole correction. Its k-mesh is 2×2 shifted for structures and 3×3 for energies, which are extrapolated from a Gaussian smearing of 0.2 eV. Each energy had a search for lower electronic states. rev-vdW-DF2's also tested for a magnet, and the other methods have spin only where it found one. In a bond or a structure the slab's atoms are marked (s) and the layer's (l), and z is from the slab's highest atom under the layer alone. Atoms count as bonded within 1.22 times the sum of their covalent radii plus 0.1 Å, and hollows of different stacking aren't told apart. Wavenumbers are with the slab held still, so by the reduced mass the stretch of a bond to one of its atoms is too low, by up to about half where that atom is much the lighter. The layer is held still too, so the stretch of a heavy atom's bond to one of its light atoms can be several times too low. The layer serves as the surface. Its atoms stay near their places in the lowest arrangement found in which all touch the slab, and none of the slab's moves by over about 1.8 Å. Each energy is taken against that layer alone. Whatever the equation names is added to the whole layer. Whether such a layer would form, or last at a process's temperature, isn't tested here. Each reactant and product is at its lowest found, in a cell of its own with the whole layer. But SiHCl3* was sought by landing the free molecule, so a lower form may lie behind a barrier. A path may pass through such a form, and the values still count from the given one.", "the_layer_alone_in_rev-vdW-DF2": {"copies_by_their_bonds": {"Mo to 1 Si": 9, "Mo to 2 Mo and 5 Si": 6, "Mo to 1 Mo and 2 Si": 3, "Mo to 1 Mo and 3 Si": 3, "Mo to 2 Si": 3}, "contacts_of_bonding_length_between_copies": {"Mo–Mo": 73}}, "search": "The learned potential PET-MAD began 18 scans and 40 guesses with the bonds half made, and refined the lowest. DFT tried 3 of its lowest paths, and a lower one may exist. Moves between sites are taken to be faster than the step.", "known_errors": ["Against 15 barriers of small molecules on Ru, Rh, Ir and NiAl, derived from measurements (three are those of functionals that match molecular beams, one of them RPBE), the mean absolute error was 0.41 eV (46% of the mean size) in rev-vdW-DF2, 0.50 (55%) in r²SCAN+rVV10, 0.35 (39%) in optB88-vdW and 0.16 (18%) in RPBE. On average rev-vdW-DF2 put the 7 from the gas 0.56 eV (77%) too low, the 5 splittings on the surface 0.29 eV (31%) too low and the 3 recombinations 0.28 eV (22%) too high. In rev-vdW-DF2, 29 differences between them of over 0.2 eV (0.87 on average) were 58% off, and 86% had the right sign. So rev-vdW-DF2 missed our pass mark (0.2 eV and 25%, with differences under 50% off and 85% right in sign). RPBE met it. Trends between faces are barely tested. No measured case had a halogen, a precursor or a large ligand, or was on Mo or a silicide.", "That check is of clean faces. Among spectators only two values were checked, water's binding among O on Ru and CO's barrier to burning among O on Rh (with 0.44 of a layer, against the measured 0.5), and the mean absolute error was 0.18 eV (20% of the mean size) in rev-vdW-DF2, 0.33 (37%) in r²SCAN+rVV10, 0.18 (21%) in optB88-vdW and 0.27 (30%) in RPBE. These are too few for a pass.", "A lower arrangement may exist. A fragment that is no step's reactant has seldom had such a start.", "Of 161 random states and tops on covered faces, a search twice as long from another seed found one lower by over 0.1 eV for 29 (18%), by 1.12 eV at most, and only a higher one for 25. It found one for 1 of the 2 that had none.", "In 14 random cases with no spin in the narrower cells, VASP's r²SCAN+rVV10 gave the saddles' heights over their two ends within 0.008 eV of this program's on average (1.0% of their mean size), and 0.04 eV at worst."], "outcome": "In DFT a rough band between a minimum of the reactants and one of the products showed no saddle above both, so the top is the highest minimum on it.", "top_above_the_reactants_eV": {"covered": {"rev-vdW-DF2": 0.27, "r²SCAN+rVV10": 0.22, "optB88-vdW": 0.29, "RPBE": 0.5, "range": "0.28 eV, 88% of their mean size (0.07 eV without RPBE)"}, "clean": {"rev-vdW-DF2": 0.56, "r²SCAN+rVV10": 0.69, "optB88-vdW": 0.65, "RPBE": 0.81}}, "top_above_the_free_molecule_eV": {"covered": {"rev-vdW-DF2": -0.89, "r²SCAN+rVV10": -1.06, "optB88-vdW": -0.93, "RPBE": 0.3, "range": "1.36 eV, 171% of their mean size (0.17 eV without RPBE)", "signs": "differ, but only by RPBE's"}, "clean": {"rev-vdW-DF2": 0.17, "r²SCAN+rVV10": 0.28, "optB88-vdW": 0.15, "RPBE": 1.04}}, "top_above_the_products_eV": {"covered": {"rev-vdW-DF2": 3.72, "r²SCAN+rVV10": 3.9, "optB88-vdW": 3.53, "RPBE": 3.74, "range": "0.37 eV, 10% of their mean size (0.37 eV without RPBE)"}}, "reaction_energy_eV": {"covered": {"rev-vdW-DF2": -3.45, "r²SCAN+rVV10": -3.68, "optB88-vdW": -3.24, "RPBE": -3.24, "range": "0.44 eV, 13% of their mean size (0.44 eV without RPBE)", "signs": "agree"}}, "rise_of_the_top_from_the_clean_face_eV": {"rev-vdW-DF2": -1.06, "r²SCAN+rVV10": -1.35, "optB88-vdW": -1.08, "RPBE": -0.74, "range": "0.61 eV, 58% of their mean size (0.29 eV without RPBE)", "signs": "agree"}, "rates": {"about": "By transition-state theory, at kT/h over the highest in free energy of the top and the two sides, with no tunnelling, diffusion or count of equivalent paths. Where two fragments meet, a constant is per site, and is to be multiplied by both coverages. The adsorbate's atoms vibrate harmonically on a rigid slab, with imaginary modes and those under 50 cm⁻¹ raised to that, which understates the entropy of what is loosely bound. They leave out the layer's own vibrations and the entropy of its arrangements.", "°C": [200, 300, 400], "forward": {"rev-vdW-DF2_zero_point_change_to_the_top_eV": 0.01, "rev-vdW-DF2_prefactor_over_the_top_at_300_°C_per_s": "1.2e+13", "log10_rate_constant_per_s": {"rev-vdW-DF2": [10.0, 10.6, 11.0], "r²SCAN+rVV10": [10.5, 11.0, 11.4], "optB88-vdW": [9.8, 10.4, 10.9], "RPBE": [7.6, 8.6, 9.3], "range": [2.9, 2.4, 2.1], "range_without_RPBE": [0.7, 0.6, 0.5]}}, "backward": {"rev-vdW-DF2_zero_point_change_to_the_top_eV": 0.03, "rev-vdW-DF2_prefactor_over_the_top_at_300_°C_per_s": "5.3e+13", "log10_rate_constant_per_s": {"rev-vdW-DF2": [-26.3, -19.3, -14.3], "r²SCAN+rVV10": [-28.3, -20.9, -15.7], "optB88-vdW": [-24.3, -17.6, -12.9], "RPBE": [-26.6, -19.5, -14.5], "range": [4.0, 3.3, 2.8], "range_without_RPBE": [4.0, 3.3, 2.8]}}, "from_the_gas": {"about": "Of an ideal gas that is trapped at every collision, and then either leaves or takes this step, on 15 sites a nm².", "collisions_per_site_and_s_at_10_Pa": [6900.0, 6300.0, 5800.0], "log10_chance_per_collision": {"rev-vdW-DF2": [0.0, 0.0, 0.0], "r²SCAN+rVV10": [0.0, 0.0, 0.0], "optB88-vdW": [0.0, 0.0, 0.0], "RPBE": [-7.0, -6.2, -5.6], "range": [7.0, 6.2, 5.6], "range_without_RPBE": [0.0, 0.0, 0.0]}}}, "in_rev-vdW-DF2": {"apart": {"SiHCl3*": "Cl to 1 Mo (×2)", "Cl*": "Cl to 2 Mo", "SiHCl2*": "Cl to 1 Mo (×2); Si to 4 Mo; H to 1 Mo"}, "along_the_path": {"before": {"eV_against_the_top_on_the_structures_mesh": 0.0, "parting_Cl1–Si2_Å": 2.1, "bonded": "Cl to 1 Mo (×3)"}, "top": {"eV_against_the_top_on_the_structures_mesh": 0.0, "parting_Cl1–Si2_Å": 2.1, "bonded": "Cl to 1 Mo (×3)"}, "after": {"eV_against_the_top_on_the_structures_mesh": -5.2, "parting_Cl1–Si2_Å": 6.3, "bonded": "Cl to 2 Mo (×2); Si to 5 Mo; H to 1 Mo; Cl to 3 Mo"}}, "at_the_top": {"bonds_to_the_slab_Å": {"Cl1–Mo(l)": [2.59], "Cl4–Mo(l)": [2.77], "Cl5–Mo(l)": [2.61]}, "own_bonds_Å": {"Cl1–Si2": 2.1, "Si2–H3": 1.48, "Si2–Cl4": 2.08, "Si2–Cl5": 2.09}, "bader_charge_e": -0.23, "bader_charges_e": {"Cl1": -0.74, "Si2": 2.66, "H3": -0.6, "Cl4": -0.78, "Cl5": -0.76}, "work_function_eV": {"the_layer_alone": 4.26, "with_it": 3.53}, "wavenumbers_cm-1": "34 46 49 82 118 124 146 155 188 340 479 485 674 698 2181", "structure_Å": "Cl1 0.00 0.00 4.96; Si2 -1.93 -0.62 5.49; H3 -1.98 -0.53 6.97; Cl4 -3.28 0.71 4.64; Cl5 -2.33 -2.61 4.98; Mo(l) 0.29 -0.27 2.41; Mo(l) -2.52 1.40 2.06; Mo(l) -2.69 -3.27 2.48"}}, "notes": ["SiHCl3* is bound differently on the clean face (no bond to the slab), so the two faces' values are of unlike states.", "SiHCl3* is taken as it lands from the gas, with no full bond from its Si to the slab. A form with one may be much lower, and may be the one in which it lands on another face.", "Past the top further bonds part, to give SiH* + 3 Cl*, so the path doesn't end at the equation's products."], "doubts": ["Some of these results are doubtful; see the notes after them."], "notes_on_the_results": {"doubts": ["In rev-vdW-DF2 3 of 5 starts of SiHCl3* didn't stay as they were. The lowest of those became SiHCl2* + Cl*, 3.02 eV below the given state, which may be short-lived.", "On PET-MAD 75 of 112 starts of SiHCl3* broke up, so it may split as it lands. Its state is only the lowest that stayed whole.", "Cl* moves distant atoms of the slab or the layer by up to 0.88 Å, so its energy may include a change of the face itself.", "SiHCl2* has a pose 0.98 eV lower in rev-vdW-DF2 that counts as broken, though its Cl–Si distance is only 3.01 Å, so its energy depends on where a bond is taken to end.", "In rev-vdW-DF2 3 of 5 starts of SiHCl2* didn't stay as they were. The lowest of those became 2 Cl* + H* + Si*, 3.99 eV below the given state, which may be short-lived."]}, "run_times": ["a search for a fragment's layers with the learned potential PET-MAD (112 atoms): 2,851 s on 16 vCPUs (AMD EPYC).", "anneals by molecular dynamics, and relaxations with a learned potential, and not DFT (108 atoms): 99 s on one shared H100.", "relaxations with a learned potential, and not DFT (108 atoms): 1 s on one shared H100.", "rev-vdW-DF2 relaxation of a slab in our DFT code, 4 runs (108 atoms): 120 to 332 s each on 16 vCPUs (AMD EPYC).", "rev-vdW-DF2 single point on a slab in our DFT code, with a search for lower electronic states, 4 runs (108 to 113 atoms): 24 to 509 s each on 16 vCPUs (AMD EPYC, Intel Xeon).", "a search for a fragment's poses with the learned potential PET-MAD (113 atoms): 2,066 s on 16 vCPUs (Intel Xeon).", "a search for a step's saddles with the learned potential PET-MAD (113 atoms): 1,884 s on 16 vCPUs (Intel Xeon).", "rev-vdW-DF2 search for a saddle and its ends in our DFT code, with the learned potential PET-MAD choosing the steps (113 atoms): 5,455 s on 16 vCPUs (Intel Xeon).", "r²SCAN+rVV10 single point on a slab in our DFT code, with a search for lower electronic states, 2 runs (108 to 113 atoms): 282 to 396 s each on 16 vCPUs (AMD EPYC).", "optB88-vdW single point on a slab in our DFT code, with a search for lower electronic states, 2 runs (108 to 113 atoms): 53 to 91 s each on 16 vCPUs (AMD EPYC, Intel Xeon).", "RPBE single point on a slab in our DFT code, with a search for lower electronic states, 2 runs (108 to 113 atoms): 80 to 105 s each on 16 vCPUs (AMD EPYC, Intel Xeon).", "rev-vdW-DF2 force constants of an adsorbate by finite differences in our DFT code (113 atoms): 536 s on 16 vCPUs (AMD EPYC)."]}